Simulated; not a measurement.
{"formula": "PbCd3Cl8", "space_group": "R-3m", "property": "refractive index and optical absorption", "method": {"name": "r²SCAN+rVV10 by independent particles, moved to HSE06's gap, without excitons, local fields, phonons or spin–orbit coupling", "program": "dft", "known_error": "In our tests on 54 crystals with direct gaps over 1.2 eV, it missed the refractive index measured below the gap by 3% on average, while Abbe numbers were about a quarter too high, and absorption near the edge was often only half the measured."}, "notes": ["Local fields would lower the index and the absorption most for light polarised perpendicular to its layers. In our tests on four layered semiconductors, that index less the one within the layers was 0.2 to 0.6 too high, so a large birefringence may be half the real one, and a small one many times too small or of the wrong sign. If p, d or f levels of Pb form a band edge, spin–orbit coupling mixes them, which can brighten a weak or forbidden transition, though not one that parity forbids.", "The onsets rest on HSE06's gap, which is too narrow in such halides, and leave out excitons, which lower a real edge and so take back part of that error. In our tests on five, that gap lay from 1.5 eV under the measured edge of absorption to 0.3 above it.", "In our tests on five halides of Tl or Pb, HSE06's gap with the coupling was 0.4 to 1.0 eV narrower than the measured one.", "The remaining notes are on the crystal's structure and ground state.", "Without spin–orbit coupling, the gap in r²SCAN+rVV10 of a halide of Tl or Pb is typically about 10% too narrow."], "caution": "Some of these results are doubtful; see the notes after them.", "values": {"refractive_index_at_long_wavelengths": 1.9, "electronic_permittivity": 3.6, "refractive_index_at_589_nm": 1.94, "refractive_index_at_589_nm_by_polarisation": {"across c": 1.96, "along c": 1.89}, "birefringence_at_long_wavelengths": 0.065, "birefringence_at_589_nm": 0.07, "abbe_number": 31, "onset_of_direct_absorption_at_1_per_μm_eV": 5.0, "onset_above_band_gap_eV": 0.97, "onset_of_direct_absorption_at_10_per_μm_eV": 5.59, "direct_absorption_at_589_nm_per_μm": 0, "efficiency_of_an_ideal_solar_cell_0.5_μm_thick_by_direct_absorption_percent": 0.0}, "structure": {"cell": {"a": 7.932, "c": 17.314}, "sites": [["Pb", "3a", 0, 0, 0], ["Cd", "9e", 0.5, 0, 0], ["Cl", "6c", 0, 0, 0.2509], ["Cl", "18h", 0.1538, 0.8462, 0.5833]], "relaxed_in": "r²SCAN+rVV10", "starting_structure": "a calculated one from the Alexandria database"}, "ground_state": {"method": "r²SCAN+rVV10", "program": "dft", "energy_above_hull_meV_per_atom": 41, "magnetic_order": "none"}, "notes_on_the_results": {"notes": ["Every transition is moved up by 0.80 eV, which makes the least direct gap 4.83 eV, as in HSE06. The band gap in HSE06 is 4.03 eV, and without phonons nothing is absorbed between the two.", "The transition across r²SCAN+rVV10's least direct gap, at Γ, is forbidden or nearly so: its Kane energy 2|p|²/m is under 0.01 eV. The first transition at that point whose mean Kane energy is 1 eV or more lies 0.24 eV higher.", "The polarisations' onsets lie close together: their spread, from where one reaches 1 per μm to where all do, is 0.05 eV.", "Up to 12 eV, the mean ε₂, smoothed by 0.1 eV, has 5 peaks, of which the lowest in energy and the most prominent are 4.9 at 6.5 eV, 5.3 at 7.8 eV, 3.3 at 9.6 eV and 4.2 at 11.1 eV.", "Spin–orbit coupling, which is left out, narrows the least direct gap by 0.13 eV, and may move the onsets by as much."]}, "run_times": {"this_property": ["HSE06 single point with band energies (12 atoms, 3×3×3 k-mesh, bands at 4 k-points): 18 s on 16 vCPUs (AMD EPYC).", "r²SCAN+rVV10 single point with independent-particle optics (12 atoms, 4×4×4 k-mesh, 122 bands, k·p interpolation between the k-points): 38 s on 4 vCPUs (AMD EPYC).", "r²SCAN+rVV10 single point with independent-particle optics (12 atoms, 4×4×4 k-mesh, 1 k-point for the optics, 29 empty bands): 19 s on 4 vCPUs (AMD EPYC).", "Together these used 8.6 vCPU-minutes."]}}